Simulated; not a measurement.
{"formula": "U2Rh3Si5", "space_group": "Ibam", "property": "orbital make-up of the electronic states", "method": {"name": "r²SCAN, with Löwdin's projections of the states", "program": "our DFT code", "known_error": "In our tests on 61 crystals, our DFT code and VASP agreed within 0.05 eV on a centre and 1 point on a share nine times in ten, but another choice of orbitals often changes a share by 10 to 60% of itself, and typically moves a centre by 0.1 eV, or by 0.3 for an early metal's d and 0.7 for a metal's p."}, "notes": ["Our DFT code projects the states on free atoms' orbitals, made orthogonal by Löwdin's method, and our own script averages over energy, so counts and shares are approximate.", "A shell's centre is the mean energy of the middle 80% of its filled states, over all its element's atoms, and its marks are the means around their 10% and 90% points. Its count includes its share of the bonds, so a formally empty shell has one too.", "Energies are from the Fermi level, and states are counted down to −12 eV, or −17 for U 6d and Si 3p. A shell may have gaps between its marks, so its centre is a mean and needn't be a level. Weight in a distant band can pull a mark far out, and the centre too.", "In reality the 5f states of U are much changed by spin–orbit coupling and by correlation, which are left out, so their figures are only a rough guide.", "Densities of states are of both spins, and are converged to about 5%, except beside narrow peaks and in dips. Those at the Fermi level are averaged over about 0.1 eV, so beside a steep edge they take in its tail.", "The rest of the states lies in shells that aren't named, such as most elements' outer s, or in no orbital, as between the atoms. Most metals' empty p shells aren't projected on, so their neighbours' counts and shares take in part of that weight.", "The d shell of U is wide enough to take in part of the neighbours' states, so its weight in the filled states and at the Fermi level can be too high.", "The remaining notes are on the crystal's structure and ground state.", "A partly filled 5f shell has several states in r²SCAN, and a calculation can end in one that is up to 0.1 eV per atom above the lowest, with another gap and another ranking of the magnetic orders. In our tests, r²SCAN's volumes for metals with moments on uranium ran from 4% too small to 7% too large.", "DFT can miss strong correlation in the 5f bands of uranium, so the real states at the Fermi level may be quite different.", "r²SCAN can give a metal moments that are too large, or that the real one lacks, and can choose the wrong order."], "caution": "The crystal's structure or ground state is in some doubt; see the notes after the results.", "structure": {"cell": {"a": 9.854, "b": 11.637, "c": 5.783}, "sites": [["U", "8j", 0.2286, 0.3678, 0], ["Rh", "4a", 0, 0, 0.25], ["Rh", "8j", 0.1069, 0.6415, 0], ["Si", "4b", 0.5, 0, 0.25], ["Si", "8g", 0, 0.2189, 0.25], ["Si", "8j", 0.1572, 0.1041, 0]], "relaxed_in": "r²SCAN", "starting_structure": "a calculated one from the Materials Project"}, "values": {"filled_shells": {"U 6d": {"electrons_per_atom": 2.8, "centre_eV": -3.39, "lower_mark_eV": -8.7, "upper_mark_eV": -0.6}, "U 5f": {"electrons_per_atom": 2.9, "centre_eV": -0.66, "lower_mark_eV": -2.6, "upper_mark_eV": -0.2}, "Rh 4d": {"electrons_per_atom": 8.3, "centre_eV": -3.49, "lower_mark_eV": -5.7, "upper_mark_eV": -1.5}, "Si 3p": {"electrons_per_atom": 2.6, "centre_eV": -3.93, "lower_mark_eV": -7.7, "upper_mark_eV": -1.0}}, "states_at_the_fermi_level_per_eV_per_atom": 0.62, "mean_states_per_eV_per_atom_in_ranges_from_the_fermi_level": {"−1.5 to 0 eV": 0.77, "−0.3 to 0 eV": 0.95, "0 to 0.3 eV": 0.56, "0 to 1.5 eV": 0.82}, "shares_at_the_fermi_level_percent": {"U 5f": 45, "Rh 4d": 22, "Si 3p": 14, "U 6d": 13, "the rest": 5}, "states_at_the_fermi_level_per_eV_per_atom_of_its_element": {"U 6d": 0.41, "U 5f": 1.4, "Rh 4d": 0.46, "Si 3p": 0.18}}, "ground_state": {"method": "r²SCAN", "program": "our DFT code", "energy_above_hull_meV_per_atom": 0, "magnetic_order": "antiferromagnetic"}, "notes_on_the_results": {"notes": ["Within 1.5 eV of the Fermi level the density of states, per eV and atom and averaged over about 0.1 eV, is highest (1.75) at +1.25 eV. Within 1.5 eV of the Fermi level it is lowest (0.32) at +0.70 eV.", "The remaining notes are on the crystal's structure and ground state.", "The crystal's relaxation began in space group C2/c with 20 atoms in the primitive cell, and ended within 0.03 Å of the higher symmetry of space group Ibam.", "The ground state's moments on uranium are the spins alone, without the orbital moments that spin–orbit coupling brings. The real moments on uranium, and their order, may be quite different, and in many such metals they vanish."]}, "run_times": {"this_property": ["Our DFT code, r²SCAN single point with density of states (20 atoms, 7×7×7 k-mesh, 13×13×13 k-mesh for the density of states, spin-polarised): 9.1 min on 32 vCPUs (AMD EPYC)."]}}